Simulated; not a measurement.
{"formula": "Bi2Sn2Te5", "space_group": "P-3m1", "property": "orbital make-up of the electronic states", "method": {"name": "r²SCAN+rVV10, with Löwdin's projections of the states", "program": "our DFT code", "known_error": "In our tests on 61 crystals, our DFT code and VASP agreed within 0.05 eV on a centre and 1 point on a share nine times in ten, but another choice of orbitals often changes a share by 10 to 60% of itself, and typically moves a centre by 0.1 eV, or by 0.3 for an early metal's d and 0.7 for a metal's p."}, "notes": ["Our DFT code projects the states on free atoms' orbitals, made orthogonal by Löwdin's method, and our own script averages over energy, so counts and shares are approximate.", "A shell's centre is the mean energy of the middle 80% of its filled states, over all its element's atoms, and its marks are the means around their 10% and 90% points. Its count includes its share of the bonds, so a formally empty shell has one too.", "Energies are from the Fermi level, and states are counted down to −17 eV. A shell may have gaps between its marks, so its centre is a mean and needn't be a level. Weight in a distant band can pull a mark far out, and the centre too.", "Densities of states are of both spins, and are converged to about 5%, except beside narrow peaks and in dips. Those at the Fermi level are averaged over about 0.1 eV, so beside a steep edge they take in its tail.", "The rest of the states lies in shells that aren't named, such as most elements' outer s, or in no orbital, as between the atoms.", "These states are calculated without spin–orbit coupling, which would split Bi 6p, Sn 5p and Te 5p."], "caution": "The crystal's structure or ground state is in some doubt; see the notes after the results.", "values": {"filled_shells": {"Bi 6s": {"electrons_per_atom": 2.0, "centre_eV": -11.68, "lower_mark_eV": -13.7, "upper_mark_eV": -5.7}, "Bi 6p": {"electrons_per_atom": 2.7, "centre_eV": null, "lower_mark_eV": null, "upper_mark_eV": -1.8}, "Sn 5s": {"electrons_per_atom": 1.8, "centre_eV": -6.57, "lower_mark_eV": -9.9, "upper_mark_eV": -1.3}, "Sn 5p": {"electrons_per_atom": 2.1, "centre_eV": null, "lower_mark_eV": null, "upper_mark_eV": -1.3}, "Te 5s": {"electrons_per_atom": 1.8, "centre_eV": -11.64, "lower_mark_eV": -13.1, "upper_mark_eV": -7.8}, "Te 5p": {"electrons_per_atom": 4.3, "centre_eV": -3.17, "lower_mark_eV": -6.1, "upper_mark_eV": -1.4}}, "states_at_the_fermi_level_per_eV_per_atom": 0.043, "mean_states_per_eV_per_atom_in_ranges_from_the_fermi_level": {"−1.5 to 0 eV": 0.28, "−0.3 to 0 eV": 0.071, "0 to 0.3 eV": 0.13, "0 to 1.5 eV": 0.5}, "shares_at_the_fermi_level_percent": {"Bi 6p": 54, "Te 5p": 26, "Te 5s": 7, "Sn 5p": 6, "Sn 5s": 3, "the rest": 3}, "states_at_the_fermi_level_per_eV_per_atom_of_its_element": {"Bi 6s": 0.001, "Bi 6p": 0.11, "Sn 5s": 0.006, "Sn 5p": 0.013, "Te 5s": 0.005, "Te 5p": 0.021}}, "structure": {"cell": {"a": 4.399, "c": 18.204}, "sites": [["Bi", "2d", "1/3", "2/3", 0.1115], ["Sn", "2c", 0, 0, 0.334], ["Te", "1a", 0, 0, 0], ["Te", "2d", "1/3", "2/3", 0.4183], ["Te", "2d", "1/3", "2/3", 0.7936]], "relaxed_in": "r²SCAN+rVV10", "starting_structure": "a calculated one from the Alexandria database"}, "ground_state": {"method": "r²SCAN+rVV10", "program": "our DFT code", "energy_above_hull_meV_per_atom": 27, "magnetic_order": "none"}, "notes_on_the_results": {"notes": ["Part of Bi 6p lies far down, among the s bands, which pull its lower mark down to −9.6 eV, and can pull its centre too, which comes out at −4.31 eV, so neither is given as a value.", "Part of Sn 5p lies far down, among the s bands, which pull its lower mark down to −10.6 eV, and can pull its centre too, which comes out at −3.79 eV, so neither is given as a value.", "Within 1.5 eV of the Fermi level the density of states, per eV and atom and averaged over about 0.1 eV, is highest (1.04) at +0.65 eV. It stays above half of that from +0.38 to +1.13 eV. Within 1.5 eV of the Fermi level it is lowest (0.027) at −0.05 eV.", "The remaining notes are on the crystal's structure and ground state.", "Another structure of this formula, one from OQMD in space group P-3m1 too but with its atoms arranged differently, lies 24 meV per atom below the crystal.", "The ground state's bands, in r²SCAN+rVV10, touch or overlap only slightly, and that functional can close a real gap."]}, "run_times": {"this_property": ["Our DFT code, r²SCAN+rVV10 single point with density of states (9 atoms, 192 k-points, 1,156-point k-mesh for the density of states): 27 s on 16 vCPUs (AMD EPYC)."]}}